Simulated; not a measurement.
{"formula": "TlBiS2", "space_group": "R-3m", "property": "orbital make-up of the electronic states", "method": {"name": "r²SCAN+rVV10, with Löwdin's projections of the states", "program": "our DFT code", "known_error": "In our tests on 61 crystals, our DFT code and VASP agreed within 0.05 eV on a centre and 1 point on a share nine times in ten, but another choice of orbitals often changes a share by 10 to 60% of itself, and typically moves a centre by 0.1 eV, or by 0.3 for an early metal's d and 0.7 for a metal's p."}, "notes": ["Our DFT code projects the states on free atoms' orbitals, made orthogonal by Löwdin's method, and our own script averages over energy, so counts and shares are approximate.", "A shell's centre is the mean energy of the middle 80% of its filled states, over all its element's atoms, and its marks are the means around their 10% and 90% points. Its count includes its share of the bonds, so a formally empty shell has one too.", "Energies are from the valence-band top, and states are counted down to −17 eV. A shell may have gaps between its marks, so its centre is a mean and needn't be a level. Weight in a distant band can pull a mark far out, and the centre too.", "The shares of the highest filled and the lowest empty state are means over any states that are degenerate with them. Those within 0.3 eV can differ, since a flatter band nearby can outweigh that state.", "The rest of the states lies in shells that aren't named, such as most elements' outer s, or in no orbital, as between the atoms.", "These states are calculated without spin–orbit coupling, which would split Bi 6p and Tl 6p, and could mix or swap the make-up of the band edges.", "The remaining notes are on the crystal's structure and ground state.", "The ground state's two gaps alone don't show whether spin–orbit coupling has inverted the bands.", "Without spin–orbit coupling, the gap in r²SCAN+rVV10 of a compound of Pb, Bi or Po can be far wider than the real one, as it is in PbTe and Bi₂Te₃.", "With spin–orbit coupling a gap in r²SCAN+rVV10 is usually too narrow, unless the bands are inverted, so it needn't be nearer the real one than the gap without."], "structure": {"cell": {"a": 4.095, "c": 22.098}, "sites": [["Tl", "3a", 0, 0, 0], ["Bi", "3b", 0, 0, 0.5], ["S", "6c", 0, 0, 0.2376]], "relaxed_in": "r²SCAN+rVV10", "starting_structure": "a measured one from the Crystallography Open Database"}, "values": {"filled_shells": {"Tl 6s": {"electrons_per_atom": 1.9, "centre_eV": -4.71, "lower_mark_eV": -6.1, "upper_mark_eV": -1.1}, "Tl 6p": {"electrons_per_atom": 1.0, "centre_eV": null, "lower_mark_eV": null, "upper_mark_eV": -1.5}, "Bi 6s": {"electrons_per_atom": 2.0, "centre_eV": -10.36, "lower_mark_eV": -14.0, "upper_mark_eV": -3.2}, "Bi 6p": {"electrons_per_atom": 2.2, "centre_eV": null, "lower_mark_eV": null, "upper_mark_eV": -2.4}, "S 3p": {"electrons_per_atom": 4.7, "centre_eV": -2.73, "lower_mark_eV": -5.6, "upper_mark_eV": -1.0}}, "shares_within_0.3_eV_of_the_valence_band_top_percent": {"S 3p": 64, "Tl 6s": 17, "Bi 6s": 9, "Bi 6p": 5, "Tl 6p": 1, "the rest": 4}, "shares_within_0.3_eV_of_the_conduction_band_bottom_percent": {"Bi 6p": 36, "Tl 6p": 35, "S 3p": 6, "Tl 6s": 1, "the rest": 21}, "shares_of_the_highest_filled_state_percent": {"S 3p": 68, "Tl 6s": 19, "Bi 6s": 10, "the rest": 3}, "shares_of_the_lowest_empty_state_percent": {"Bi 6p": 60, "Tl 6p": 14, "the rest": 26}}, "ground_state": {"method": "r²SCAN+rVV10", "program": "our DFT code", "energy_above_hull_meV_per_atom": 0, "magnetic_order": "none"}, "notes_on_the_results": {"notes": ["Part of Tl 6p lies far down, among the s bands, which pull its lower mark down to −13.3 eV, and can pull its centre too, which comes out at −5.17 eV, so neither is given as a value.", "Part of Bi 6p lies far down, among the s bands, which pull its lower mark down to −12.2 eV, and can pull its centre too, which comes out at −4.65 eV, so neither is given as a value."]}, "run_times": {"this_property": ["Our DFT code, r²SCAN+rVV10 single point with density of states (4 atoms, 8×8×8 k-mesh, 16×16×16 k-mesh for the density of states): 8 s on 16 vCPUs (AMD EPYC)."]}}